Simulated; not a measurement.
{"formula": "C2H6N4O4PRb", "space_group": "Fdd2", "property": "dielectric response", "method": {"name": "r²SCAN perturbation theory for the field, and r²SCAN+rVV10 finite displacements for the vibrations, at 0 K", "program": "dft"}, "notes": ["Harmonic stretches of bonds to H lie several per cent above the real ones.", "Any group that turns in the real crystal, and would add to the static permittivity, is held here in one orientation.", "The indices and the reflectance, at normal incidence, hold well below the gap and above the vibrations, and the polarisability is by Clausius and Mossotti's relation. A single permittivity is a mean over directions, and the single index and the reflectance follow from the mean electronic permittivity. The principal indices are listed lowest first, and the birefringence is their spread.", "Tensors have x along a and y in the plane of a and b, and a Born tensor is that of the atom at its site's listed position, with a row for each direction of the field. An element's sites are numbered in the structure's order.", "The listed frequencies are harmonic, at Γ and transverse, with each degenerate set given once. Stability away from Γ wasn't calculated.", "The static permittivity is for a cell that keeps its shape, so it leaves out any part from a piezoelectric strain.", "The remaining notes are on the crystal's structure and ground state.", "The gap in r²SCAN+rVV10 is typically 20 to 30% too narrow, by our tests."], "values": {"static_permittivity": 4.85, "electronic_permittivity": 2.55, "ionic_permittivity": 2.31, "refractive_index": 1.6, "principal_refractive_indices": [1.537, 1.591, 1.657], "birefringence": 0.119, "reflectance_below_the_gap": 0.053, "electronic_polarisability_Å3_per_formula_unit": 14.9, "static_permittivity_tensor": [[4.73, 0, 0], [0, 5.48, 0], [0, 0, 4.34]], "electronic_permittivity_tensor": [[2.53, 0, 0], [0, 2.74, 0], [0, 0, 2.36]], "born_charges_e": [{"site": "Rb", "mean": 1.32, "tensor": [[1.4, 0.09, 0], [-0.05, 1.22, 0], [0, 0, 1.33]]}, {"site": "C", "mean": 1.87, "tensor": [[1.86, 0.24, -1.13], [-0.12, 2.65, -0.52], [-0.96, -0.44, 1.11]]}, {"site": "P", "mean": 3.18, "tensor": [[3.33, -0.4, 0], [-0.78, 3.14, 0], [0, 0, 3.08]]}, {"site": "O1", "mean": -1.43, "tensor": [[-1.85, -0.21, -0.71], [-0.27, -1.28, -0.03], [-0.65, 0, -1.17]]}, {"site": "O2", "mean": -1.54, "tensor": [[-1.23, 0.19, 0.03], [0.11, -1.94, 0.43], [0.08, 0.54, -1.46]]}, {"site": "N1", "mean": -1.07, "tensor": [[-0.95, -0.11, -0.04], [-0.35, -1.58, 0.09], [-0.07, -0.09, -0.68]]}, {"site": "N2", "mean": -1.55, "tensor": [[-1.49, -0.5, 0.68], [-0.49, -1.9, 0.55], [0.51, 0.34, -1.25]]}, {"site": "H1", "mean": 0.43, "tensor": [[0.41, -0.07, 0.01], [0.02, 0.38, 0.01], [0.06, 0.06, 0.5]]}, {"site": "H2", "mean": 0.52, "tensor": [[0.41, -0.34, -0.03], [-0.38, 0.74, 0.28], [-0.1, 0.33, 0.4]]}, {"site": "H3", "mean": 0.52, "tensor": [[0.47, 0.38, -0.04], [0.32, 0.75, -0.24], [0.04, -0.06, 0.34]]}], "infrared_active_frequencies_cm-1": [67, 69, 82, 84, 97, 101, 104, 115, 121, 134, 144, 145, 148, 154, 158, 170, 178, 195, 230, 236, 248, 317, 346, 385, 397, 402, 415, 416, 544, 553, 558, 590, 603, 613, 615, 650, 654, 692, 750, 750, 767, 769, 784, 787, 826, 845, 851, 874, 883, 1055, 1055, 1057, 1072, 1119, 1122, 1137, 1233, 1240, 1422, 1442, 1447, 1453, 1458, 1492, 1567, 1604, 1608, 1654, 1657, 1701, 3298, 3299, 3302, 3359, 3380, 3385, 3555, 3558, 3558], "permittivity_that_each_adds": [0.22, 0.0, 0.06, 0.11, 0.26, 0.13, 0.02, 0.06, 0.0, 0.01, 0.0, 0.01, 0.02, 0.02, 0.03, 0.06, 0.05, 0.0, 0.26, 0.03, 0.0, 0.02, 0.0, 0.0, 0.02, 0.03, 0.0, 0.05, 0.04, 0.14, 0.04, 0.04, 0.0, 0.02, 0.1, 0.05, 0.01, 0.0, 0.0, 0.0, 0.01, 0.0, 0.0, 0.01, 0.02, 0.0, 0.0, 0.02, 0.0, 0.01, 0.04, 0.01, 0.01, 0.0, 0.0, 0.0, 0.03, 0.0, 0.0, 0.0, 0.0, 0.01, 0.06, 0.0, 0.01, 0.02, 0.0, 0.0, 0.01, 0.03, 0.02, 0.0, 0.0, 0.0, 0.01, 0.0, 0.0, 0.0, 0.0], "other_optical_frequencies_cm-1": [82, 113, 140, 154, 185, 237, 329, 348, 398, 538, 606, 627, 750, 766, 831, 845, 1062, 1079, 1143, 1415, 1517, 1570, 1690, 3326, 3356, 3562], "highest_polar_longitudinal_frequency_cm-1": 3564}, "structure": {"cell": {"a": 10.609, "b": 12.538, "c": 11.061}, "sites": [["Rb", "8a", 0, 0, -0.0008], ["C", "16b", 0.0845, 0.1375, 0.7157], ["P", "8a", 0, 0, 0.3196], ["O", "16b", 0.0129, 0.3608, 0.2801], ["O", "16b", 0.0295, 0.1008, 0.253], ["N", "16b", 0.0984, 0.2978, 0.9512], ["N", "16b", 0.1247, 0.229, 0.6607], ["H", "16b", 0.0312, 0.2929, 0.8866], ["H", "16b", 0.0715, 0.2941, 0.6839], ["H", "16b", 0.1113, 0.4792, 0.2317]], "relaxed_in": "r²SCAN+rVV10", "starting_structure": "a calculated one from the Materials Project"}, "ground_state": {"method": "r²SCAN+rVV10", "program": "dft", "energy_above_hull_meV_per_atom": 21, "magnetic_order": "none"}, "notes_on_the_results": {"notes": ["Of the 2.31 that the ions add to the mean permittivity, 0.26 comes from the vibration at 230 cm⁻¹ (kinetic energy 60% O and 26% N), 0.26 from that at 97 cm⁻¹ (65% Rb and 16% N) and 0.22 from that at 67 cm⁻¹ (48% Rb, 20% N and 16% O). The polar vibrations' mean frequency, weighted by what each adds and taken over inverse squares, is 129 cm⁻¹.", "The lowest optical vibration's kinetic energy is 48% Rb, 20% N and 16% O, and the highest one's 91% H."], "on_the_method": {"known_error": "In our tests against measurements, in r²SCAN, electronic permittivities of main-group and closed-shell compounds were typically 4% too high (65 crystals), and static ones under 20 were 4% off (85, mostly measured at room temperature), but no tested crystal was molecular or hydrogen-bonded."}}, "run_times": {"this_property": ["r²SCAN+rVV10 finite-difference Γ-point phonons with their ground state (36 atoms, 3×3×3 k-mesh): 3.8 min on 16 vCPUs (AMD EPYC).", "r²SCAN DFPT permittivity and Born charges with their ground state (36 atoms, 3×3×3 k-mesh, further k-points of its own for the field's response): 16 s on 16 vCPUs (AMD EPYC).", "Together these used 64 vCPU-minutes."]}}